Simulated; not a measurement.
{"formula": "Mg2C", "space_group": "Fm-3m", "property": "point defect", "of": {"defect": "Zn on Mg's site"}, "method": {"name": "HSE06 supercell at one k-point, with the atoms held where r²SCAN left them after a search in PBEsol, and corrected for its size", "program": "VASP 6.6.1, with our DFT code for the band gap and the permittivities, and pydefect 0.10.1 for the correction", "known_error": "This sort of defect wasn't checked systematically, but donors' levels deeper than 0.1 eV were 0.3 eV from measured ones on average, and anion vacancies' 0.5 eV."}, "notes": ["VASP then ran HSE06 on one of the defect's structures and on the perfect cell, with the atoms held. Those are the states that were stable in r²SCAN or might become so, and the hybrid hasn't tested any other charge. The valence-band top is the perfect cell's highest level, moved by r²SCAN's step from its k-point to the true top, and the gap of 1.4 eV is HSE06's by our DFT code.", "An electron that might trap itself beside it wasn't sought. Only the nearest neighbours are listed, so longer bonds may be left out.", "The remaining notes are on the crystal's structure and ground state.", "The gap in r²SCAN is typically 20 to 30% too narrow, by our tests."], "structure": {"cell": {"a": 5.422}, "sites": [["Mg", "8c", 0.25, 0.25, 0.25], ["C", "4a", 0, 0, 0]], "relaxed_in": "r²SCAN", "starting_structure": "a calculated one from the Materials Cloud three-dimensional crystals database, as copied in the data set Massive Atomic Diversity"}, "values": {"host_band_gap_eV": 1.4, "stable_charges": [0], "transition_levels": []}, "ground_state": {"method": "r²SCAN", "program": "our DFT code", "energy_above_hull_meV_per_atom": 161, "magnetic_order": "none"}, "notes_on_the_results": {"notes": ["Charges from +2 to −2 were calculated, in a supercell of 60 atoms whose images lie 10.1 Å apart. There, at one mean-value k-point, away from Γ, VASP relaxed 15 defect structures with PBEsol, and then, with r²SCAN, the best at each charge that the defect held. A relaxation stops, often at its first step in the second functional, once it is predicted to gain under 4 meV more in the first or 8 meV in the second, and that gain is counted. One that runs out of steps may have up to 50 meV left. The size correction (after Kumagai and Oba) uses a static permittivity of 15.1.", "The defect is neutral at every Fermi level, with no level found in the gap. No positive state was found to be stable in the gap. No negative state was found to be stable in the gap.", "Counting from the valence-band top, the study from r²SCAN's energies, in the same gap, has no level in the gap.", "At a charge of 0, it has 4 C at 2.33 to 2.37 Å and 6 Mg at 2.64 to 2.66 Å, where Mg had 4 C at 2.35 Å and 6 Mg at 2.71 Å."]}, "run_times": {"this_property": ["Our DFT code, r²SCAN single point (3 atoms, 6×6×6 k-mesh): 4 s on 4 vCPUs (AMD EPYC).", "Our DFT code, HSE06 single point with band energies, 2 runs (3 atoms, 7×7×7 k-mesh): 7 s (bands at 1 k-point) and 10 s (bands at 3 k-points) on 16 vCPUs (AMD EPYC).", "Our DFT code, r²SCAN single point with band energies (3 atoms, 432 k-points, bands at 4 k-points): 4 s on 4 vCPUs (AMD EPYC).", "Our DFT code, r²SCAN DFPT Γ-point phonons, permittivity and Born charges with their ground state (3 atoms, 7×7×7 k-mesh, further k-points of its own for the field's response): 9 s on 4 vCPUs (AMD EPYC).", "pydefect, finite-size charge corrections, 13 runs: 2 s each on 4 vCPUs (Intel Xeon), summing to 26 s.", "Its runs, timed or not, include those on the perfect crystal, and the semilocal search for the defect's structures."]}}